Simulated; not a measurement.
{"formula": "NiIrSi2", "space_group": "Pmc2_1", "property": "electric field gradients and quadrupole couplings", "method": {"name": "r²SCAN", "program": "our DFT code", "known_error": "These runs use's own PAW data, which differ from the ground state's."}, "notes": ["The gradients are for atoms at rest. Vzz is the tensor's principal value of largest size. A coupling is the size of eQVzz/h, for the isotope's tabulated quadrupole moment Q (Stone, IAEA, INDC(NDS)-0833, 2021). A site's number counts its element's sites in the structure's order.", "Spin–orbit coupling is left out, which can move the gradients at and beside Ir. In our tests it moved some heavy elements' by next to nothing, and Bi's in Bi₂Se₃ by over half."], "caution": "Some of these results are doubtful; see the notes after them.", "values": {"sites": {"Ni": {"Vzz_1e21_V_per_m2": -2.41, "asymmetry": 0.91, "isotope": "61Ni", "quadrupole_coupling_size_MHz": 9.43, "highest_NQR_line_MHz": 5.32}, "Ir": {"Vzz_1e21_V_per_m2": 18.4, "asymmetry": 0.25, "Vzz_axis": "along a", "isotope": "191Ir", "quadrupole_coupling_size_MHz": 362, "highest_NQR_line_MHz": 183}, "Si1": {"Vzz_1e21_V_per_m2": -2.09, "asymmetry": 0.1}, "Si2": {"Vzz_1e21_V_per_m2": -3.95, "asymmetry": 0.12}}}, "structure": {"cell": {"a": 3.312, "b": 5.906, "c": 5.368}, "sites": [["Ni", "2a", 0, 0.0481, 0], ["Ir", "2b", 0.5, 0.4373, 0.0059], ["Si", "2a", 0, 0.3131, 0.3227], ["Si", "2b", 0.5, 0.1684, 0.6786]], "relaxed_in": "r²SCAN", "starting_structure": "a calculated one from the Open Quantum Materials Database"}, "ground_state": {"method": "r²SCAN", "program": "our DFT code", "energy_above_hull_meV_per_atom": 29, "magnetic_order": "none"}, "notes_on_the_results": {"notes": ["By Löwdin's projections in our DFT code, Ir's d orbitals hold 8.12 electrons, and dxy + dx²−y² − (dxz + dyz)/2 − dz² is −0.13, with z along the axis of Vzz. These counts move charge from anions to cations, so they compare only between sites with like neighbours, and to about 0.03 electron. A positive imbalance makes Vzz more positive, but uneven p orbitals, which aren't counted, often outweigh it.", "The gradient at Ir is less sure than the known error says.", "The gradient at Ni is less sure than the known error says. In our repeats of gradients over 0.3 × 10²¹ V/m² that passed our other checks, our DFT code's and VASP's sizes differed by over a quarter at 17 of 48 sites of Ni, against 4% of the sites of most other elements.", "At Ni, Si1 and Si2, a coarser mesh of k-points may change the gradient by up to a quarter, or by 0.04 × 10²¹ V/m² where it is small.", "Where the asymmetry is near 1, Vzz's sign and axis say little.", "The remaining notes are on the crystal's structure and ground state.", "Another structure of this formula, one from our own calculations in space group Pmn2_1, lies 29 meV per atom below the crystal."]}, "run_times": {"this_property": ["Our DFT code, r²SCAN single point with electric field gradients (8 atoms, 3,740 k-points): 2.8 min on 4 vCPUs (Intel Xeon).", "Our DFT code, r²SCAN single point with electric field gradients on a coarser k-mesh as a check (8 atoms, 1,728 k-points): 46 s on 4 vCPUs (Intel Xeon).", "Our DFT code, r²SCAN single point (8 atoms, 840 k-points): 40 s on 4 vCPUs (AMD EPYC).", "Together these used 17 vCPU-minutes."]}}